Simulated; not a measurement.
{"formula": "BiPO4", "space_group": "P2_1/m", "property": "point defect", "of": {"defect": "O vacancy", "site": ["O", "4f", 0.1741, 0.5801, 0.2094]}, "method": {"name": "r²SCAN supercell at one k-point, searched from several starting structures in PBEsol, corrected for its size, and set against HSE06's band edges", "program": "VASP 6.6.1, with our DFT code for the band edges and the permittivity, and pydefect 0.10.1 for the correction", "known_error": "Seven anion vacancies' levels were 0.6 eV from measured ones on average; formation energies were 0.5 eV off for Schottky and Frenkel pairs, nearly all in halides, and a like calculation of neutral oxygen vacancies was 0.8 eV off."}, "notes": ["Only the nearest neighbours are listed, so longer bonds may be left out. In such a compound of Bi, HSE06's gap may be too wide as well as too narrow, and the levels' depths err with it. The edges' error also passes into the formation energies of charged states, and of those with a shallow or localised carrier.", "The remaining notes are on the crystal's structure and ground state.", "With spin–orbit coupling a gap in r²SCAN is usually too narrow, so it needn't be nearer the real one than the gap without."], "caution": "Some of these results are doubtful; see the notes after them.", "structure": {"cell": {"a": 4.729, "b": 7.105, "c": 4.883, "beta": 96.7}, "sites": [["Bi", "2e", 0.1627, 0.25, 0.1398], ["P", "2e", 0.6933, 0.25, 0.6259], ["O", "2e", 0.3675, 0.25, 0.605], ["O", "2e", 0.7639, 0.25, 0.324], ["O", "4f", 0.1741, 0.5801, 0.2094]], "relaxed_in": "r²SCAN", "starting_structure": "a calculated one from the Materials Project"}, "values": {"host_band_gap_eV": 5.29, "stable_charges": [2, 0], "further_charges_may_be_stable": true, "transition_levels": [{"charges": "+2/0", "above_valence_band_eV": 2.71, "below_conduction_band_eV": 2.58}], "formation_energy_with_fermi_level_at_valence_band_top_eV": {"+2": -3.82, "+1": -0.67, "0": 1.6}, "formation_energy_with_fermi_level_in_mid_gap_eV": 1.47, "growth_for_these_energies": {"favours_the_defect": "most", "chemical_potentials_from_elements_at_0_K_eV": {"O": -3.09}, "in_equilibrium_with": ["elemental Bi", "solid Bi₂P₄O₁₃ from the Materials Project"]}, "opposite_growth": {"chemical_potentials_from_elements_at_0_K_eV": {"O": -1.1}, "in_equilibrium_with": ["O₂ gas at 1000 K and 1 bar"], "adds_to_formation_energy_eV": 1.99}, "capture_of_a_carrier": {"charge_before": 1, "captures": "electron", "zero_phonon_line_eV": 3.02, "relaxation_energy_eV": 1.87, "mean_phonon_energy_meV": 29, "huang_rhys_factor": null, "classical_barrier_to_nonradiative_capture_eV": 0.18, "emission_peak_if_radiative_eV": 1.15, "emission_width_at_300_K_eV": 0.77}}, "ground_state": {"method": "r²SCAN", "program": "our DFT code", "energy_above_hull_meV_per_atom": 0, "magnetic_order": "none"}, "notes_on_the_results": {"notes": ["Charges from +2 to 0 were calculated, in a supercell of 48 atoms whose images lie 9.5 Å apart. There, at one mean-value k-point, away from Γ, VASP relaxed eight defect structures with PBEsol, and then, with r²SCAN, the best at each charge that the defect held. A relaxation stops, often at its first step in the second functional, once it is predicted to gain under 4 meV more in the first or 8 meV in the second, and that gain is counted. One that runs out of steps may have up to 50 meV left. The size correction (after Kumagai and Oba) uses a static permittivity of 9 to 33 by axis. Of three sites it is on the one that is lowest at a charge of +2, by 0.29 and 1.35 eV in PBEsol. Its other charges were started only there, and on another site its levels may differ.", "Aligned by the mean electrostatic potential, HSE06's valence-band top lies 0.56 eV below r²SCAN's, and its conduction-band bottom 0.22 eV above r²SCAN's, whose gap is 4.51 eV with the supercell's settings. These values leave out spin–orbit coupling, which narrows the ground state's gap by 0.65 eV. Unless it is said below, a deep level stays put while those edges move, so its depth changes by that edge's shift.", "The level (+2/0) takes more than one electron at once (negative U), and there the charge +1 lies 0.44 eV higher.", "At a charge of +2, one P atom nearby moves 1.1 Å away from the site, and then has 4 O at 1.51 to 1.67 Å. At a charge of 0, its nearest P (at first 1.54 Å away) moves about 0.2 Å inwards.", "At a charge of +1 the defect can capture an electron from the conduction-band bottom, which frees 3.02 eV. The atoms then move, by 13.7 amu^½ Å in mass-weighted distance, and give 1.87 eV to phonons, so the emission peaks at 1.15 eV. Of that relaxation, 0.45 eV is the correction for the cell's size, mostly for the ions' polarisation beyond it. The motion and its forces are only those within the cell. By the forces that set off that motion, the phonons' mean energy is 29 meV, and so the Huang–Rhys factor is 65. That makes the band 0.55 eV wide at half its height in the cold, and 0.77 eV at 300 K. The two states' parabolas cross 0.18 eV up, which is the classical barrier to capture without light. Any error in HSE06's gap passes into these energies. This capture is at the level (+1/0), 2.27 eV above the valence-band top and 3.02 eV below the conduction-band bottom. That isn't among the levels above, since the state at a charge of +1 misses being stable by 0.44 eV where it comes nearest. In that state, with one unpaired electron and 75% of the atoms' spin on two Bi, one O atom nearby moves 1.2 Å away from the site, and then has 1 P at 1.50 Å, while one other O atom moves 1.2 Å towards the site. Stiff modes rule the phonons' mean energy, and far softer ones the atoms' motion, so that Huang–Rhys factor can't be trusted. The electron is taken from its band's edge, though by this method it first traps itself in this crystal, by 0.85 eV, which would lower the zero-phonon line by as much. In our tests in GaN, this method's emission peaks were 0.15 to 0.9 eV too low.", "No run was made at a negative charge, since the search stops where PBEsol shows no level of the defect's own for more electrons, so such a state isn't ruled out.", "O₂ is taken as no richer than at 1000 K and 1 bar, and all else is at 0 K. With the Fermi level less than 1.91 eV above the valence-band top its energy is below zero, so it would form until it had pushed the Fermi level back.", "The remaining notes are on the crystal's structure and ground state.", "The crystal's relaxation moved far from the starting structure.", "Without spin–orbit coupling, a wide gap in r²SCAN of an oxide of Bi is typically within about 10% of the measured edge of absorption."]}, "run_times": {"this_property": ["Our DFT code, r²SCAN single point (12 atoms, 60 k-points): 10 s on 4 vCPUs (Intel Xeon).", "Our DFT code, HSE06 single point with band energies (12 atoms, 45 k-points, bands at 8 k-points): 61 s on 16 vCPUs (AMD EPYC).", "Our DFT code, r²SCAN single point with band energies (12 atoms, 108 k-points, bands at 4 k-points): 9 s on 4 vCPUs (AMD EPYC).", "Our DFT code, r²SCAN DFPT Γ-point phonons, permittivity and Born charges with their ground state (12 atoms, 60 k-points, further k-points of its own for the field's response): 26 s on 16 vCPUs (AMD EPYC).", "pydefect, finite-size charge corrections, 9 runs: 2 to 5 s each on 4 vCPUs, summing to 22 s.", "Its runs, timed or not, include those on the perfect crystal, and any on an element, but not those behind its hull of competing phases."]}}